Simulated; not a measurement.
{"formula": "Na2LiP", "space_group": "P6_3/mmc", "property": "effective masses", "method": {"name": "r²SCAN without spin–orbit coupling or phonons, as the bare bands' conductivity masses, averaged over each edge's carriers at 300 K", "program": "The DFT code and BoltzTraP2 26.3.1", "known_error": "In our tests against HSE06 with spin–orbit coupling, r²SCAN's mean masses were 8% off for the electrons of 12 semiconductors and 13% off for the holes of nine, which were mostly too light."}, "notes": ["A carrier's mass is the harmonic mean over directions.", "The distance to the next band is the least at one k-point, among the states within 0.1 eV of the edge.", "The remaining notes are on the crystal's structure and ground state.", "The gap in r²SCAN is typically 20 to 30% too narrow, by our tests."], "values": {"electron_mass_mₑ": 0.21, "electron_masses_by_direction_mₑ": {"in the ab plane": 0.25, "along c": 0.15}, "electron_density_of_states_mass_mₑ": 0.2, "effective_density_of_conduction_states_at_300_K_per_cm3": 2.3e+18, "conduction_bottom_at": "Γ", "distance_to_the_next_conduction_band_eV": 2.63, "hole_mass_mₑ": 1.2, "hole_masses_by_direction_mₑ": {"in the ab plane": 0.81, "along c": 27}, "hole_density_of_states_mass_mₑ": 4.5, "effective_density_of_valence_states_at_300_K_per_cm3": 2.4e+20, "valence_top_at": "Γ", "distance_to_the_next_valence_band_eV": 0.0}, "structure": {"cell": {"a": 4.548, "c": 8.923}, "sites": [["Na", "4f", "1/3", "2/3", 0.5862], ["Li", "2b", 0, 0, 0.25], ["P", "2c", "1/3", "2/3", 0.25]], "relaxed_in": "r²SCAN", "starting_structure": "a calculated one, made by putting other elements into a structure from the Materials Project or the Crystallography Open Database and relaxing it with the learned potential PET-OMat"}, "ground_state": {"method": "r²SCAN", "program": "dft", "energy_above_hull_meV_per_atom": 0, "magnetic_order": "none"}, "notes_on_the_results": {"notes": ["Two bands meet at the valence top, to within 5 meV."]}, "run_times": {"this_property": ["r²SCAN single point with band energies, 5 runs (8 atoms, 75 k-points): from 3 s (bands at 36 k-points) to 6 s (bands at 85 k-points) on 4 vCPUs (AMD EPYC), summing to 22 s.", "r²SCAN single point with band energies, 2 runs (8 atoms, 75 k-points, bands at 320 k-points): 5 to 10 s each on 16 vCPUs (AMD EPYC).", "BoltzTraP2, band interpolation and Boltzmann transport (8 atoms, 5 bands, 252 irreducible k-points): 21 s on 4 vCPUs (AMD EPYC).", "Together these used 6.9 vCPU-minutes."]}}